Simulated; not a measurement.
{"formula": "Pr2Zn6Ge3", "space_group": "P-62m", "property": "vacancy", "of": {"defect": "Pr vacancy", "charge": 0}, "method": {"name": "r²SCAN supercell, relaxed in a fixed cell", "program": "our DFT code", "known_error": "In 25 pure metals the vacancy's energy was 0.3 eV from the measured one on average and up to 1.1 eV off; no alloy or metallic compound was checked, and of magnetic compounds only two oxides, whose O vacancies were 0.3 and 0.9 eV too high."}, "notes": ["It is in a supercell of 66 atoms that repeats every 11.2 Å.", "Its cell was run without spin, so no moment was looked for.", "The 4f electrons of Pr are held in the core, so their moments are left out, and their number can't change beside a vacancy.", "In the compound the chemical potential of Pr is at most its element's, and wherever it is lower, the vacancy costs less by as much.", "The remaining notes are on the crystal's structure and ground state.", "Pr is calculated as trivalent, with its 4f electrons held in the core, so their moment and levels are left out. Its PAW file is pslibrary's, regenerated with an added f projector that was set by agreement with VASP."], "structure": {"cell": {"a": 7.621, "c": 4.105}, "sites": [["Pr", "2c", "1/3", "2/3", 0], ["Zn", "3f", 0.1878, 0, 0], ["Zn", "3g", 0.7102, 0, 0.5], ["Ge", "3g", 0.3784, 0, 0.5]], "relaxed_in": "r²SCAN", "starting_structure": "a measured one from the Crystallography Open Database"}, "values": {"formation_energy_with_its_atom_put_in_its_element_eV": 3.38, "the_same_with_no_atom_moved_eV": 3.56, "element_as": "double hcp Pr (space group P6_3/mmc)", "change_of_net_moment_without_4f_moments_muB": null}, "ground_state": {"method": "r²SCAN", "program": "our DFT code", "energy_above_hull_meV_per_atom": 0, "magnetic_order_without_4f_moments": "none"}, "notes_on_the_results": {"notes": ["Relaxing moves the nearest atoms: 6 Ge by 0.01 Å inwards; 9 Zn by 0.09 Å inwards on average.", "A learned potential (PET-OMat) gave DFT its first guess, and found no other low minimum by pushing the atoms around this vacancy."]}, "run_times": {"this_property": ["The learned potential PET-OMat, relaxations of a supercell with a vacancy (65 atoms, 1 defect position): 38 s on 16 vCPUs (AMD EPYC).", "Our DFT code, r²SCAN relaxation in a fixed cell, 2 runs (3×3×3 k-mesh, 4 steps): 47 s (65 atoms) and 1.8 min (66 atoms) on 16 vCPUs (AMD EPYC).", "Our DFT code, r²SCAN single point, 2 runs (11 atoms): 17 s (162 k-points) and 43 s (750 k-points) on 4 vCPUs (AMD EPYC).", "Our DFT code, r²SCAN single point, 2 runs (65 atoms): 57 s (3×3×3 k-mesh) and 3.5 min (5×5×5 k-mesh) on 16 vCPUs (AMD EPYC).", "Together these used 2.1 vCPU-hours.", "Its runs, timed or not, include those on the perfect crystal, but not any shared ones behind its element's energy."]}}